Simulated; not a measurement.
{"formula": "CdSiP2", "space_group": "I-42d", "property": "sound speeds, the Debye temperature, and rough estimates of the thermal conductivity", "method": {"name": "Christoffel's equation for sound, starting from the crystal as relaxed in PBE+D3", "program": "dft", "run_in": "PBE+D3", "by_quantity": ["Debye temperature, longitudinal speed of sound, transverse speed of sound: PBE+D3, from the elastic constants"], "in_general": "The elastic constants, from strained cells in the ground state's own method, give the speeds and the Debye temperature. Cahill's model gives the conductivity of a glass, and Slack's formula a rough one for the crystal, with no scattering calculated and the anharmonicity guessed from Poisson's ratio. In our test on 51 measured crystals, with r²SCAN's elastic constants, Slack's was typically off by a factor of 2.6, either way. The ground state's own program gives the stresses. Our own scripts fit the elastic constants to them, and apply the published formulas."}, "structure": {"cell": {"a": 5.663, "c": 10.425}, "sites": [["Cd", "4a", 0, 0, 0], ["Si", "4b", 0, 0, 0.5], ["P", "8d", 0.2947, 0.25, 0.125]], "relaxed_in": "PBE+D3", "starting_structure": "a calculated one from the Open Quantum Materials Database"}, "values": {"longitudinal_sound_speed_of_a_polycrystal_in_km/s": 5.79, "shear_sound_speed_of_a_polycrystal_in_km/s": 3.13, "Debye_mean_of_the_sound_speeds_in_km/s": 3.46, "highest_sound_speed_in_any_direction_in_km/s": 6.17, "lowest_sound_speed_in_any_direction_in_km/s": 2.4, "acoustic_impedance_of_a_polycrystal_in_MRayl": 23.3, "Debye_temperature_from_the_elastic_constants_in_K": 374, "least_lattice_thermal_conductivity_at_300_K_by_Cahill's_model_in_W/(m_K)": 0.79, "lattice_thermal_conductivity_at_300_K_by_Slack's_formula_in_W/(m_K)": 6.3}, "notes_on_the_results": {"notes": ["Sound, from the elastic constants by the DFT code's PBE+D3: in a polycrystal 5.79 km/s lengthwise and 3.13 in shear, from a bulk modulus of 82.2 GPa, a shear modulus of 39.4 GPa and a density of 4.02 g/cm³. Its acoustic impedance is 23.3 MRayl.", "The three waves' speeds in km/s are 5.53, 3.67 and 3.56 along a; 5.11, 3.67 and 3.67 along c. Over all directions they range from 2.40 to 6.17.", "Debye temperature: 374 K, from a mean speed of 3.46 km/s, which is over the single crystal's directions and weights the slowest waves most.", "Cahill's model gives 0.79 W/(m K) at 300 K for the conductivity that its lattice would have as a glass, which is roughly the least that it could have.", "Slack's formula gives 6.3 W/(m K) at 300 K, for 8 atoms in the primitive cell and a Grüneisen parameter of 1.73, which is only guessed from Poisson's ratio, 0.29. No scattering of phonons was calculated."]}, "run_times": {"this_calculation": ["PBE+D3 relaxation in a fixed cell for the elastic constants, 5 runs (8 atoms, 5×5×5 k-mesh): from 9 s (2 steps) to 55 s (6 steps) on 4 vCPUs, summing to 2.2 min."]}}